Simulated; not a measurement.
{"property": "energy of a planar fault", "host": "ZnS", "host_structure": "wurtzite", "fault": "I3 (T2) stacking fault on (0 0 0 1)", "series": ["The I3 (T2) stacking fault on (0 0 0 1) in wurtzite crystals", "Planar faults in wurtzite ZnS"], "definition": "The energy is the excess over the perfect crystal, for each unit of the fault's area. A negative energy means that the faulted crystal lies below the perfect one.", "method": "r²SCAN, with plane waves and PAW, in a periodic cell of 32 atoms with no vacuum, and one fault in its 50 Å. The stacking defines the structure, so none was searched for. The atoms and the cell relaxed along the normal, keeping the threefold symmetry. The plane waves faded out smoothly about a cutoff of 360 eV, with Gaussian smearing of 0.01 eV, and energies are taken to zero width. It was relaxed on 7×7×1 k-points, and its energy is on 12×12×1. The DFT code's search for lower electronic states ran on each final structure, and included magnetic ones. HSE06, PBEsol and LDA repeated it as single points on r²SCAN's structures, at 300, 300 and 300 eV. The structures were scaled by 0.994 for PBEsol and 0.983 for LDA, which brings the pure host to that functional's own volume. HSE06 took the coarser mesh, and its energies add r²SCAN's change from that to the finer one. TASK gave band edges alone. There is no spin–orbit coupling, and no vibration or temperature. Neighbours are listed out to 2.85 Å, or to 1.22 times the nearest one's distance if that is more.", "known_errors": "Against measured intrinsic, I2 and single Shockley faults in 20 semiconductors, the median error was 10% (6 mJ/m²) in r²SCAN, 11% in HSE06, 18% in PBEsol and 29% in LDA. r²SCAN missed by a factor of 1.7 to 4.6 in ZnO, where it was low, and in GaN, InN, BeO, ZnS and ZnSe, where it was high. Other stackings' energies weren't checked. Cells half as long again moved 14 faults' energies by 1.2 mJ/m² (0.5%) on average, and at most by 9 (2.5%).", "fault_energy_mJ_per_m2": {"r2SCAN": -13.8, "HSE06": -7.1, "PBEsol": -14.7, "LDA": -18.8}, "agreement": "The methods agree on the sign. They span 11.7, or 86% of their mean size.", "band_edges": {"about": "These are one-electron levels of the repeated cell, with no exciton. Each shift is from the perfect crystal's edge, aligned by the atoms' potentials midway between faults, and a narrowing over the gap means that the bands overlap. r²SCAN looked for the edges at the crystal's valleys and along lines of the plane's zone, and the other functionals took its best k-points, which are in the cell's first two reciprocal vectors. A share is a level's within 9 Å of a fault's middle, where 38% of the atoms lie. A level that the fault binds weakly or repels depends on the faults' spacing, and on the field that their steps of potential leave between them. A shift away from the gap comes from the repetition, and a lone fault has none. Against 12 measured falls of an exciton's energy at stacking faults, HSE06's narrowing had a median error of 23% (0.03 eV). It was within 15% for six of seven faults in 4H-SiC and 78% too large for the (4,1) fault, and 31 to 52% too small in GaN, ZnO and GaAs. Other boundaries' levels weren't checked. Cells half as long again moved five narrowings by 0.02 eV (14%) on average, and more than doubled 3C-SiC's, which is polar.", "HSE06": {"perfect_gap_eV": 3.443, "narrowing_eV": 0.011, "last_filled_level": {"shift_eV": -0.002, "share_near_a_fault": 0.3, "k_in_the_plane": [0.0, 0.0]}, "first_empty_level": {"shift_eV": -0.012, "share_near_a_fault": 0.42, "k_in_the_plane": [0.0, 0.0]}}, "r2SCAN": {"perfect_gap_eV": 2.784, "narrowing_eV": 0.011, "last_filled_level": {"shift_eV": -0.001, "share_near_a_fault": 0.32, "k_in_the_plane": [0.0, 0.0]}, "first_empty_level": {"shift_eV": -0.013, "share_near_a_fault": 0.43, "k_in_the_plane": [0.0, 0.0]}}, "TASK": {"perfect_gap_eV": 4.0, "narrowing_eV": 0.018, "last_filled_level": {"shift_eV": 0.0, "share_near_a_fault": 0.33, "k_in_the_plane": [0.0, 0.0]}, "first_empty_level": {"shift_eV": -0.018, "share_near_a_fault": 0.46, "k_in_the_plane": [0.0, 0.0]}}, "agreement_on_the_narrowing": "The methods agree on the sign. They span 0.007, or 53% of their mean size."}, "rise_in_an_electron's_potential_energy_across_the_fault_towards_the_cation_face_eV": {"r2SCAN": -0.022, "HSE06": -0.028, "PBEsol": -0.016, "LDA": -0.008}, "at_the_fault_r2SCAN": {"energy_for_each_cell_of_the_plane_meV": -10.8, "area_of_that_cell_ang2": 12.55, "on_the_coarser_mesh_mJ_per_m2": -13.8, "expansion_along_the_normal_ang": -0.018, "before_relaxing_mJ_per_m2": -13.4, "layers_by_cubic_or_hexagonal_stacking": "hhhhhhhchchhhhhh", "nearest_inequivalent_atoms": [{"element": "S", "height_ang": -5.07, "stacking": "hexagonal", "neighbours_ang": "3 Zn at 2.333, 1 Zn at 2.338", "bader_charge_e": -0.97}, {"element": "Zn", "height_ang": -4.29, "stacking": "cubic", "neighbours_ang": "4 S at 2.333", "bader_charge_e": 0.97}, {"element": "S", "height_ang": -1.95, "stacking": "cubic", "neighbours_ang": "4 Zn at 2.334", "bader_charge_e": -0.97}, {"element": "Zn", "height_ang": -1.17, "stacking": "hexagonal", "neighbours_ang": "4 S at 2.335", "bader_charge_e": 0.97}, {"element": "S", "height_ang": 1.17, "stacking": "hexagonal", "neighbours_ang": "3 Zn at 2.333, 1 Zn at 2.338", "bader_charge_e": -0.97}, {"element": "Zn", "height_ang": 1.95, "stacking": "cubic", "neighbours_ang": "4 S at 2.333", "bader_charge_e": 0.97}, {"element": "S", "height_ang": 4.28, "stacking": "cubic", "neighbours_ang": "4 Zn at 2.334", "bader_charge_e": -0.97}, {"element": "Zn", "height_ang": 5.07, "stacking": "hexagonal", "neighbours_ang": "4 S at 2.335", "bader_charge_e": 0.97}]}, "perfect_crystal_r2SCAN": {"space_group": "P6_3mc (186)", "unstrained_cell_to_which_the_indices_refer": {"a_ang": 3.807, "b_ang": 3.807, "c_ang": 6.246, "alpha": 90.0, "beta": 90.0, "gamma": 120.0}, "bulk_modulus_at_fixed_shape_and_sites_GPa": 78, "unstrained_gap_eV": 2.78, "atoms": [{"element": "S", "neighbours_ang": "4 Zn at 2.335", "bader_charge_e": -0.98}, {"element": "Zn", "neighbours_ang": "4 S at 2.335", "bader_charge_e": 0.98}]}, "structure_r2SCAN": {"space_group": "P3m1 (156)", "cell_ang": [[3.807, 0.0, 0.0], [1.903, 3.297, 0.0], [0.0, 0.0, 49.952]], "atoms_ang": ["Zn 0.000 0.000 0.009", "S 0.000 0.000 2.346", "Zn 1.903 1.099 3.132", "S 1.903 1.099 5.469", "Zn 0.000 0.000 6.255", "S 0.000 0.000 8.593", "Zn 1.903 1.099 9.378", "S 1.903 1.099 11.716", "Zn 0.000 0.000 12.501", "S 0.000 0.000 14.839", "Zn 1.903 1.099 15.625", "S 1.903 1.099 17.962", "Zn 0.000 0.000 18.748", "S 0.000 0.000 21.086", "Zn 1.903 1.099 21.866", "S 1.903 1.099 24.200", "Zn 3.807 2.198 24.984", "S 3.807 2.198 27.323", "Zn 1.903 1.099 28.103", "S 1.903 1.099 30.437", "Zn 0.000 0.000 31.221", "S 0.000 0.000 33.560", "Zn 1.903 1.099 34.345", "S 1.903 1.099 36.683", "Zn 0.000 0.000 37.468", "S 0.000 0.000 39.806", "Zn 1.903 1.099 40.591", "S 1.903 1.099 42.929", "Zn 0.000 0.000 43.715", "S 0.000 0.000 46.052", "Zn 1.903 1.099 46.838", "S 1.903 1.099 49.175"]}, "run_times": ["r²SCAN relaxation of the perfect crystal, in the DFT code (4 atoms): 10 s on 8 vCPUs (AMD EPYC).", "r²SCAN relaxation of a fault, with single points of it and of the perfect crystal, in the DFT code (32 atoms): 230 s on 16 vCPUs (Intel Xeon).", "HSE06 single points on r²SCAN's structures, in the DFT code (32 atoms): 187 s on 16 vCPUs (AMD EPYC).", "PBEsol search for the perfect crystal's volume, in the DFT code (4 atoms): 4 s on 8 vCPUs (AMD EPYC).", "PBEsol single points on r²SCAN's structures, in the DFT code (32 atoms): 33 s on 16 vCPUs (Intel Xeon).", "LDA search for the perfect crystal's volume, in the DFT code (4 atoms): 4 s on 8 vCPUs (AMD EPYC).", "LDA single points on r²SCAN's structures, in the DFT code (32 atoms): 22 s on 16 vCPUs (AMD EPYC).", "TASK single points on r²SCAN's structures, in the DFT code (32 atoms): 104 s on 16 vCPUs (Intel Xeon 6975P-C)."]}